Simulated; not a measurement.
{"molecule": "InMe2(NEt2)", "what": "The cross section and rate for the ionisation of (diethylamido)dimethylindium by electrons, with its polarisability, in the gas", "formula": "C6H16InN", "ligands": {"Me": "methyl", "NEt2": "diethylamido"}, "about": "Each species is calculated as one molecule in vacuum, in its lowest form found. Molecules are chosen to fill series, and some have never been made.", "series": ["The ions of MMe2(NEt2), in the gas", "The ions of In(NEt2)X2, in the gas", "The ions of InMe2X, in the gas"], "method": {"structure": "The lowest form found of the neutral, a singlet, from starts that the learned potential OrbMol-v2 proposed. It was relaxed in ωB97X-D3(BJ), in PySCF.", "cross_section": "The binary-encounter-Bethe (BEB) model of Kim and Rudd (Phys. Rev. A 50, 3954), a formula with no fitted constant, on the binding and kinetic energies of Hartree–Fock orbitals from PySCF 2.15.1. Those are in def2-TZVP. The level with the largest share (99%) of the orbital that ωB97X-D3(BJ)'s ion lacks is moved to ωB97M-V's vertical ionisation energy, as is any that lies above that, and the others keep Hartree–Fock's energies, which are often too deep. The rates depend strongly on those levels, so they're rougher than the peak. It's the total over all the ions that a collision gives, but leaves out excitation followed by autoionisation. Orbitals of like energies are listed together. Atoms beyond Ne have that basis uncontracted, and SBKJC core potentials, after Huo and Kim (Chem. Phys. Lett. 319, 576). Ionisation from those cores is left out.", "on_G₀W₀'s_levels": "The same sum, on ωB97X-D3(BJ)'s orbitals in that basis, with their binding energies from PySCF's G₀W₀ (density-fitted, by analytic continuation), and with no level moved. Each estimates a band of the photoelectron spectrum, without spin–orbit coupling, though beyond about 20 eV a real band often breaks up into satellites. Levels that DFT puts deeper than 40 eV only keep DFT's energies, and are marked so. A level's make-up is Löwdin's, in the free atoms' orbitals.", "dipole_and_polarisability": "ωB97M-V without its VV10 term, in PySCF, with all electrons in x2c-TZVPPall and diffuse functions. The polarisability is the electronic part alone, from the dipole in small static fields."}, "checks_against_measurements": ["On 13 measured peak cross sections of main-group molecules (etchants, CO2 and halides of Si, Ga, Ge and Sn), BEB on Hartree–Fock's levels is off by a mean of 1.54 Å² (20.6%), and it misses the limits that were set beforehand (20% in values, 50% in their differences, and 85% of those with the right sign). Its mean signed error is -9.8%, and its largest is 3.71 Å². Its differences between related molecules are 38% off, and 10 of the 11 that are clearly not zero have the right sign. On those 13, BEB on G₀W₀'s levels is off by 22.7%, and misses the limits too. On 7 more (alcohols, oxides of nitrogen and C2H2), which are too few to judge, the two are off by 12.5% and 20.6%, or 16.1% and 19.5% with a rough value for SiMe4.", "The rates, and the cross sections away from the peak, aren't checked.", "On 240 measured photoelectron bands up to 20 eV, of 50 small closed-shell molecules with no metal (matched in order), G₀W₀ is off by a mean of 0.24 eV (1.6%) and at most 1.0 eV, which passes the limit of 3% that was set beforehand. On 58 measured first bands of closed shells, many with heavy atoms, G₀W₀ is off by a mean of 0.15 eV (1.3%) and at most 0.5 eV, which passes the limit of 3% that was set beforehand. Radicals' aren't checked.", "On 16 measured polarisabilities (of hydrides, halides, three metallocenes and OsO4), ωB97M-V is off by a mean of 0.31 Å³ (3.6%), which passes the limit of 6% that was set beforehand, as do its trends. It had no case like this one, so this counts as unchecked."], "vertical_ionisation_energy_eV": {"ωB97M-V": 7.33, "PBE0-D3(BJ)": 7.16, "r²SCAN-D4": 7.12, "B2GP-PLYP-D3(BJ)": 7.33}, "Hartree–Fock_orbitals_[binding_eV,kinetic_eV,electrons]": [[8.6, 43.1, 2, "moved to the ionisation energy"], [10.0, 31.4, 2], [10.5, 40.6, 2], [12.6, 32.7, 2], [12.7, 28.1, 2], [13.5, 31.1, 4], [14.0, 28.0, 2], [14.6, 26.7, 8], [14.9, 29.3, 4], [15.5, 27.0, 2], [16.8, 28.5, 2], [17.5, 25.3, 2], [20.5, 38.2, 2], [22.8, 35.8, 2], [24.5, 42.6, 4], [25.5, 46.5, 2], [27.2, 90.9, 2], [27.2, 121.2, 4], [27.5, 59.0, 2], [27.5, 108.4, 4], [31.7, 46.7, 2], [96.6, 89.6, 6], [143.8, 59.7, 2], [305.2, 436.0, 12], [421.9, 601.9, 2]], "BEB_cross_section_Å²": {"8 eV": 0.149, "10 eV": 0.611, "12 eV": 1.43, "15 eV": 3.3, "20 eV": 8.41, "30 eV": 15.7, "50 eV": 22.0, "70 eV": 23.4, "100 eV": 22.8, "200 eV": 18.3, "500 eV": 10.9, "1000 eV": 6.63}, "its_peak": {"eV": 75, "Å²": 23.4}, "BEB_rate_coefficient_for_Maxwellian_electrons_m³_per_s": {"kT = 2 eV": {"value": 8.9e-16, "with_the_methods'_highest_and_lowest_ionisation_energies": [8.9e-16, 9.8e-16]}, "kT = 3 eV": {"value": 5.6e-15, "with_the_methods'_highest_and_lowest_ionisation_energies": [5.6e-15, 5.9e-15]}, "kT = 5 eV": {"value": 3.2e-14, "with_the_methods'_highest_and_lowest_ionisation_energies": [3.2e-14, 3.3e-14]}, "kT = 10 eV": {"value": 1.6e-13, "with_the_methods'_highest_and_lowest_ionisation_energies": [1.6e-13, 1.6e-13]}}, "on_G₀W₀'s_levels": {"G₀W₀_levels_[binding_eV,kinetic_eV,electrons,make-up]": [[7.6, 44.0, 2, "70% N 2p"], [9.5, 32.7, 2, "77% C 2p"], [9.8, 42.7, 2, "35% N 2p, 34% C 2p"], [12.0, 31.4, 4, "52% C 2p, 38% H 1s"], [12.7, 31.5, 4, "62% C 2p, 31% H 1s"], [13.2, 28.3, 2, "52% C 2p, 28% H 1s"], [13.7, 28.6, 8, "60% C 2p, 32% H 1s"], [13.9, 27.4, 4, "56% C 2p, 30% H 1s"], [14.5, 27.6, 2, "65% C 2p, 28% H 1s"], [15.5, 29.3, 2, "57% C 2p, 20% H 1s"], [16.1, 25.8, 2, "54% C 2p, 22% H 1s"], [18.4, 39.4, 2, "31% C 2p, 31% H 1s"], [20.4, 37.5, 2, "36% C 2s, 32% H 1s"], [21.5, 45.8, 2, "43% C 2s, 35% H 1s"], [21.5, 50.5, 2, "40% C 2s, 33% H 1s"], [22.3, 52.2, 2, "35% C 2s, 24% H 1s"], [23.6, 120.5, 4, "99% In 4d"], [23.8, 101.7, 6, "80% In 4d"], [24.0, 41.1, 2, "54% C 2s, 25% H 1s"], [26.9, 46.9, 2, "38% N 2s, 30% C 2s"], [84.4, 89.8, 6, "100% In 4p", "DFT's"], [127.5, 60.5, 2, "99% In 4s", "DFT's"], [279.3, 435.5, 12, "99% C 1s", "DFT's"], [391.0, 601.4, 2, "100% N 1s", "DFT's"]], "BEB_cross_section_Å²": {"8 eV": 0.0729, "10 eV": 0.584, "12 eV": 1.51, "15 eV": 4.2, "20 eV": 9.97, "30 eV": 18.2, "50 eV": 24.8, "70 eV": 26.1, "100 eV": 25.3, "200 eV": 20.1, "500 eV": 11.9, "1000 eV": 7.24}, "its_peak": {"eV": 72, "Å²": 26.1}, "BEB_rate_coefficient_for_Maxwellian_electrons_m³_per_s": {"kT = 2 eV": 9.3e-16, "kT = 3 eV": 6.3e-15, "kT = 5 eV": 3.7e-14, "kT = 10 eV": 1.9e-13}, "agreement": "Its first level, at 7.63 eV, is 4% above ωB97M-V's vertical ionisation energy. Its peak is 11% above that on Hartree–Fock's levels, and its rate at kT = 3 eV is 14% above theirs."}, "in_ωB97M-V": {"dipole_moment_D": 0.64, "mean_polarisability_Å³": 18.5}, "atoms_in_ωB97X-D3(BJ)_Å": "In 0.000 0.000 0.000; C -1.297 -1.213 1.193; H -2.005 -1.753 0.545; H -1.870 -0.620 1.920; H -0.708 -1.964 1.742; C 0.442 2.093 -0.012; H -0.081 2.634 0.789; H 1.525 2.249 0.107; H 0.147 2.532 -0.978; C 3.447 -0.615 -1.836; C 1.994 -0.423 -2.280; N 1.023 -1.047 -1.397; C 0.845 -2.478 -1.582; C -0.063 -2.840 -2.762; H 3.606 -0.162 -0.844; H 3.705 -1.683 -1.761; H 4.149 -0.149 -2.548; H 1.782 0.659 -2.336; H 1.878 -0.801 -3.315; H 0.413 -2.906 -0.661; H 1.824 -2.979 -1.712; H 0.326 -2.429 -3.708; H -0.150 -3.933 -2.880; H -1.073 -2.426 -2.608", "run_times": ["ωB97X-D3(BJ) relaxations of a neutral species, with its vibrations, and its single points in four functionals and with spin–orbit coupling, and its ions at that structure, its Hartree–Fock orbitals and its dipole in small fields, in PySCF (24 atoms): 1,288 s on 8 vCPUs (AMD EPYC).", "ωB97X-D3(BJ) single points of a neutral and its cation, with the neutral's Hartree–Fock orbitals and G0W0 levels, in PySCF (24 atoms): 204 s on 8 vCPUs (AMD EPYC)."]}